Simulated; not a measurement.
{"formula": "Ag5Zn", "space_group": "P4/mmm", "property": "orbital make-up of the electronic states", "method": {"name": "r²SCAN, with Löwdin's projections of the states", "program": "our DFT code", "known_error": "In our tests on 61 crystals, our DFT code and VASP agreed within 0.05 eV on a centre and 1 point on a share nine times in ten, but another choice of orbitals often changes a share by 10 to 60% of itself, and typically moves a centre by 0.1 eV, or by 0.3 for an early metal's d and 0.7 for a metal's p."}, "notes": ["Our DFT code projects the states on free atoms' orbitals, made orthogonal by Löwdin's method, and our own script averages over energy, so counts and shares are approximate.", "A shell's centre is the mean energy of the middle 80% of its filled states, over all its element's atoms, and its marks are the means around their 10% and 90% points. Its count includes its share of the bonds, so a formally empty shell has one too.", "In our tests against measurement (in arXiv:1505.05245 and arXiv:2007.11150), r²SCAN put the d states of Zn and Cd 1.6 to 3.2 eV too high.", "Energies are from the Fermi level, and states are counted down to −12 eV, or −17 for Zn 3d. A shell may have gaps between its marks, so its centre is a mean and needn't be a level. Weight in a distant band can pull a mark far out, and the centre too.", "Densities of states are of both spins, and are converged to about 5%, except beside narrow peaks and in dips. Those at the Fermi level are averaged over about 0.1 eV, so beside a steep edge they take in its tail."], "caution": "Some of these results are doubtful; see the notes after them.", "structure": {"cell": {"a": 2.914, "c": 11.798}, "sites": [["Ag", "1a", 0, 0, 0], ["Ag", "2g", 0, 0, 0.3466], ["Ag", "2h", 0.5, 0.5, 0.1725], ["Zn", "1d", 0.5, 0.5, 0.5]], "relaxed_in": "r²SCAN", "starting_structure": "a calculated one from the Alexandria database"}, "values": {"filled_shells": {"Ag 4d": {"electrons_per_atom": 9.9, "centre_eV": -4.91, "lower_mark_eV": -6.3, "upper_mark_eV": -3.6}, "Zn 3d": {"electrons_per_atom": 10.0, "centre_eV": -7.83, "lower_mark_eV": -8.1, "upper_mark_eV": -7.0}}, "states_at_the_fermi_level_per_eV_per_atom": 0.25, "mean_states_per_eV_per_atom_in_ranges_from_the_fermi_level": {"−1.5 to 0 eV": 0.25, "−0.3 to 0 eV": 0.26, "0 to 0.3 eV": 0.26, "0 to 1.5 eV": 0.25}, "shares_at_the_fermi_level_percent": {"Ag 4d": 12, "the rest": 88}, "states_at_the_fermi_level_per_eV_per_atom_of_its_element": {"Ag 4d": 0.037, "Zn 3d": 0.005}}, "ground_state": {"method": "r²SCAN", "program": "our DFT code", "energy_above_hull_meV_per_atom": 7, "magnetic_order": "none"}, "notes_on_the_results": {"notes": ["Within 1.5 eV of the Fermi level the density of states, per eV and atom and averaged over about 0.1 eV, is highest (0.27) at +0.55 eV. Within 1.5 eV of the Fermi level it is lowest (0.23) at −1.35 eV.", "The rest of the states lies in shells that aren't named, such as most elements' outer s, or in no orbital, as between the atoms. At the Fermi level it is so large that the named shells are a poor description. Most metals' empty p shells aren't projected on, so their neighbours' counts and shares take in part of that weight."]}, "run_times": {"this_property": ["Our DFT code, r²SCAN single point with density of states (6 atoms, 432 k-points, 2,904-point k-mesh for the density of states): 41 s on 4 vCPUs (Intel Xeon)."]}}